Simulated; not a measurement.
{"formula": "Pb3TiO5", "space_group": "P2_1", "property": "second-order optical susceptibility", "method": {"name": "r²SCAN perturbation theory to third order, for the electrons at low frequency with the ions held", "program": "The DFT code, with our own scripts for the figures over directions", "known_error": "In our tests on 17 crystals with gaps over 1.5 eV in r²SCAN, a main entry was typically 15% from the one measured with infrared light and at worst 3 times it, in NaNO₂, and small entries were far rougher."}, "notes": ["The response has local fields but no excitons, and keeps r²SCAN's own gap, which is about 3.1 eV on its k-mesh, though a mesh can miss the band edges.", "d is half of χ⁽²⁾, in Voigt's notation with x along a, y along b and z normal to both. Symmetry, and Kleinman's at low frequency, gives the entries that aren't listed, and all change sign in the inverted crystal.", "A powder's d is Kurtz and Perry's root mean square over orientations, which ignores phase matching. The largest d is a size, without its sign.", "Where a cation has a lone pair, as Pb, Bi and Sn can, r²SCAN can greatly overstate the polar distortion, as it did in PbTiO₃ and Sn₂P₂S₆.", "The tests that give the known error had no compound of Pb.", "The values leave out spin–orbit coupling.", "The remaining notes are on the crystal's structure and ground state.", "In a wide-gap oxide of Ti, V, Nb, Ta, Mo or W, the gap in r²SCAN is typically 0 to 15% below the measured edge of absorption, by our tests.", "With spin–orbit coupling a gap in r²SCAN is usually too narrow, so it needn't be nearer the real one than the gap without."], "values": {"powder_d_pm_per_V": 3.99, "largest_d_with_pump_and_harmonic_polarised_alike_pm_per_V": 6.94, "light_polarised_for_that_d": "along b", "d_pm_per_V": {"d22": -6.94, "d23": 4.25, "d16": 2.86, "d14": 1.04}, "refractive_indices_for_light_polarised": {"at θ = 31° from z and φ = 180° from x": 2.186, "along b": 2.263, "at θ = 59° from z and φ = 0° from x": 2.277}, "miller_ratio_pm_per_V": 0.061}, "structure": {"cell": {"a": 5.459, "b": 10.56, "c": 5.65, "beta": 93.63}, "sites": [["Pb", "2a", 0.0222, 0, 0.0096], ["Pb", "2a", 0.0091, 0.2711, 0.5024], ["Pb", "2a", 0.4727, 0.5167, 0.5488], ["Ti", "2a", 0.4714, 0.2793, 0.0465], ["O", "2a", 0.1436, 0.9558, 0.3947], ["O", "2a", 0.2014, 0.8154, 0.9011], ["O", "2a", 0.3266, 0.3598, 0.7862], ["O", "2a", 0.3191, 0.3471, 0.2959], ["O", "2a", 0.4117, 0.1117, 0.0399]], "relaxed_in": "r²SCAN", "starting_structure": "a calculated one from the Open Quantum Materials Database"}, "ground_state": {"method": "r²SCAN", "program": "dft", "energy_above_hull_meV_per_atom": 32, "magnetic_order": "none"}, "notes_on_the_results": {"notes": ["Miller's ratio is the powder's d over the cube of the mean linear susceptibility. The run bounds its own numerical error at 0.01 pm/V in an entry of d."]}, "run_times": {"this_property": ["r²SCAN DFPT Raman tensors and χ⁽²⁾ with their ground state (18 atoms, 18 k-points, 32-point k-mesh for the density and further k-points of its own for the field's response): 2.7 min on 16 vCPUs (AMD EPYC)."]}}